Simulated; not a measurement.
{"formula": "Ba6AsSe3S2", "space_group": "C2/m", "property": "band gap", "method": {"name": "HSE06, without phonons or spin–orbit coupling", "program": "dft", "known_error": "We have no test on such magnets, and in our tests on 44 magnetic insulators of 3d metals HSE06 missed the measured gap by 0.7 eV on average."}, "notes": ["Whether the gap is direct is judged in the zone of the magnetic cell, which is twice as large as the crystal's primitive cell and folds its bands.", "The remaining notes are on the crystal's structure and ground state.", "r²SCAN+rVV10 can choose the wrong magnetic order, or give one to a crystal that really has none."], "values": {"band_gap_eV": 1.16, "gap_type": "indirect", "least_direct_gap_eV": 1.19, "sizes_of_the_largest_moments_within_atomic_spheres_μB": {"As": 0.58}}, "structure": {"cell": {"a": 8.092, "b": 14.002, "c": 7.926, "beta": 109.72}, "sites": [["Ba", "4i", 0.2624, 0, 0.7563], ["Ba", "8j", 0.2463, 0.3281, 0.7561], ["As", "2a", 0, 0, 0], ["Se", "2d", 0, 0.5, 0.5], ["Se", "4h", 0, 0.1628, 0.5], ["S", "4g", 0, 0.3327, 0]], "relaxed_in": "r²SCAN+rVV10", "starting_structure": "a calculated one from the Alexandria database"}, "ground_state": {"method": "r²SCAN+rVV10", "program": "dft", "energy_above_hull_meV_per_atom": 79, "band_gap_eV": 0.56, "magnetic_order": "antiferromagnetic"}, "run_times": {"this_property": ["HSE06 single point with band energies (24 atoms, 12 k-points, bands at 7 k-points, spin-polarised): 2.6 min on 32 vCPUs (Intel Xeon)."]}}